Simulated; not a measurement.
{"formula": "NiAuO2", "space_group": "P6_3/mmc", "property": "optical response and colour of a metal", "method": {"name": "r²SCAN+U (U = 2.4 eV on Ni)", "program": "dft", "known_error": "In our tests on 21 metals, its reflectance near 633 nm missed the measured one by 4 percentage points in the median, but by 19 to 28 in copper, TiN and AuAl₂, and in an earlier test by 38 in VN."}, "notes": ["The spectrum is that of independent particles, without local fields or spin–orbit coupling. The free electrons' damping isn't calculated, but taken as 0.1 eV. The transitions between bands are smeared by 0.1 eV, and their lifetimes, which would smooth peaks and dips, are left out.", "A reflectance is a flat surface's at normal incidence, and the colour is that of its mirror reflection in daylight. They and ε are means over polarisations. The film is free-standing and has that mean ε, and the sunlight is AM1.5G. The sphere is far smaller than the wavelength, and a value for a range is a mean over photon energy. The dip is the lowest clear local minimum from 390 to 750 nm, and its place is only rough.", "r²SCAN+U puts the filled d bands of Au too high, so any transitions from them begin too low, in a true metal by some tenths of an eV. These are the figures of the magnetic order that is given, and can change much with that order. The plasma energy and colour can be far off if the moments are false.", "The lowest plasmon is taken as the first energy at which ε₁ rises through zero with an ε₂ under 2, or under 5 if that zero is sharp. The strongest peak of energy loss can lie far higher.", "The remaining notes are on the crystal's structure and ground state.", "r²SCAN+U can choose the wrong magnetic order, or give one to a crystal that really has none."], "caution": "The crystal's structure or ground state is in some doubt; see the notes after the results.", "values": {"unscreened_plasma_energy_of_free_electrons_eV": 4.2, "least_unscreened_plasma_energy_over_polarisations_eV": 3.58, "polarisation_of_plasmon_and_onset": "across c", "lowest_plasmon_eV": 7.42, "interband_onset_eV": null, "reflectance_percent": {"450 nm": 21, "550 nm": 15, "633 nm": 22, "650 nm": 23}, "permittivity_at_633_nm": {"ε1": 0.96, "ε2": 3.5}, "dip_in_reflectance": {"wavelength_nm": 520, "reflectance_percent": 14}, "interband_ε2": {"0.5 eV": 19, "0.75 eV": 9.3, "1 eV": 6.1, "1.25 eV": 2.5, "1.5 eV": 2.7, "2 eV": 3.2, "3 eV": 4.8, "5 eV": 8.2}, "colour_CIELAB": {"L*": 48, "a*": 12, "b*": -8, "C*": 15}, "sunlight_absorbed_by_an_opaque_piece_percent": 55, "daylight_through_a_10_nm_film_percent": 73, "width_of_hyperbolic_range_eV": 0.0, "absorption_of_a_small_sphere_in_water_um2_per_um3": {"400 to 700 nm": 15, "700 to 1350 nm": 23}, "mean_interband_ε2_from_800_to_2500_nm": 6.5}, "structure": {"cell": {"a": 2.981, "c": 12.027}, "sites": [["Ni", "2a", 0, 0, 0], ["Au", "2c", "1/3", "2/3", 0.25], ["O", "4f", "1/3", "2/3", 0.0837]], "relaxed_in": "r²SCAN+U (U = 2.4 eV on Ni)", "starting_structure": "a calculated one from the Materials Project"}, "ground_state": {"method": "r²SCAN+U", "program": "dft", "energy_above_hull_meV_per_atom": 0, "magnetic_order": "ferromagnetic"}, "notes_on_the_results": {"notes": ["The free electrons' plasma energy is 4.20 eV (4.5 across c and 3.6 along c). The plasmon is given for light polarised across c, where the crystal conducts best. That polarisation's ε₁ first rises through zero at 1.82 eV, but with an ε₂ of 4.2 that is too damped to count as a plasmon. With such a loss a zero counts only if its width is under a fifth of its energy, and this one's width is more than that energy. The lowest zero that is sharp, or has little loss, is the plasmon at 7.42 eV. By axis, the lowest plasmons are: 7.42 eV (a zero at 1.82 eV is too damped) across c and none under 8 eV (a zero at 1.67 eV is too damped) along c.", "Up to 8 eV, the mean ε₂ of the transitions between bands has local peaks of 3.4 at 1.9 eV, 6.3 at 3.2 eV, 8.6 at 4.8 eV and 7.5 at 5.9 eV. For light polarised across c, the ε₂ of the transitions between bands is already over 1 at 0.3 eV, the lowest energy that is looked at, so no onset is given. A clear window, in which it stays under 1 just above the plasmon, is looked for only where the plasmon lies under 5 eV.", "At 633 nm, depending on the polarisation, it reflects 25% across c and 15% along c, a contrast of 9 points by the unrounded values.", "Between 0.5 and 5 eV, a small sphere of it in water absorbs with its most prominent peak at 1.43 eV, where its cross-section for each volume is 50 μm² per μm³ and ε is −3.8 + 3.0i for the polarisation that absorbs most. The sphere's plasmon needs ε₁ near −3.5 and a small ε₂.", "From 4.96 eV to 5.98 eV, ε₁ is negative for one polarisation and positive for another, and that is the widest of several such stretches. But to count as hyperbolic it has to be larger in size than ε₂ in both, and no such range is 0.05 eV wide. Within that stretch it comes nearest at 5.76 eV, where ε is −2.4 + 4.3i across c and 9.0 + 10i along c.", "The remaining notes are on the crystal's structure and ground state.", "The crystal comes out as a metal with its U, which suits insulators: a U favours moments, and an order of charges or orbitals that would open a gap can be missed."]}, "run_times": {"this_property": ["r²SCAN+U single point with independent-particle optics (8 atoms, 1,200 k-points, 41 empty bands, k·p interpolation between the k-points, spin-polarised): 59 min on 4 vCPUs (AMD EPYC)."]}}